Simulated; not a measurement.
{"formula": "UMoB4", "space_group": "Cmmm", "property": "Bader charges", "method": {"name": "r²SCAN, with Bader's analysis of the density", "program": "our DFT code", "known_error": "In our tests on over 100 crystals, our DFT code's and VASP's mean charges of an element differed by 0.01 e in the median, and by about 0.3 e at most, in perchlorates, where our DFT code's match a calculation with all the electrons."}, "notes": ["Sites are numbered by element in the order of the structure's list, and are given only where an element's atoms differ by 0.05 e or more.", "A Bader charge is not an oxidation state: in a salt it's usually smaller, and in an alloy it also counts how the atoms share the space.", "Our own script averages the atoms' charges, and gives any maximum of the density on a bond between two like atoms of a non-metal or metalloid to those atoms.", "Electrons between the atoms, as in an electride, count as an atom's unless the density has a maximum there.", "The values leave out spin–orbit coupling.", "The remaining notes are on the crystal's structure and ground state.", "A partly filled 5f shell has several states in r²SCAN, and a calculation can end in one that is up to 0.1 eV per atom above the lowest, with another gap and another ranking of the magnetic orders. In our tests, r²SCAN's volumes for metals with moments on uranium ran from 4% too small to 7% too large.", "DFT can miss strong correlation in the 5f bands of uranium, so the real states at the Fermi level may be quite different.", "r²SCAN can give a metal moments that are too large, or that the real one lacks, and can choose the wrong order."], "caution": "The crystal's structure or ground state is in some doubt; see the notes after the results.", "structure": {"cell": {"a": 7.329, "b": 9.377, "c": 3.687}, "sites": [["U", "4i", 0, 0.1995, 0], ["Mo", "4g", 0.3207, 0, 0], ["B", "4h", 0.1218, 0, 0.5], ["B", "4j", 0, 0.4072, 0.5], ["B", "8q", 0.2246, 0.3416, 0.5]], "relaxed_in": "r²SCAN", "starting_structure": "a calculated one from the Materials Project"}, "values": {"mean_charges_e": {"U": 1.63, "Mo": 0.72, "B": -0.59}, "charges_of_unlike_sites_e": {"B1": -0.63, "B2": -0.62, "B3": -0.55}, "mean_basin_volumes_Å3": {"U": 17.3, "Mo": 12.7, "B": 8.3}}, "ground_state": {"method": "r²SCAN", "program": "our DFT code", "energy_above_hull_meV_per_atom": 4, "magnetic_order": "antiferromagnetic"}, "notes_on_the_results": {"notes": ["The remaining notes are on the crystal's structure and ground state.", "The ground state's moments on uranium are the spins alone, without the orbital moments that spin–orbit coupling brings. The real moments on uranium, and their order, may be quite different, and in many such metals they vanish."]}, "run_times": {"this_property": ["Our DFT code, r²SCAN single point with Bader charges (24 atoms, 480 k-points, spin-polarised): 1.7 min on 16 vCPUs (AMD EPYC)."]}}